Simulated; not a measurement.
{"formula": "Cs2LiLuCl6", "space_group": "Fm-3m", "property": "electric field gradients and quadrupole couplings", "method": {"name": "r²SCAN+rVV10", "program": "dft", "known_error": "In our tests on 74 crystals, 83 quadrupole couplings of various elements lay typically 10% from the measured ones, and within 25% four times in five, though small ones can be far off."}, "notes": ["The gradients are for atoms at rest. Vzz is the tensor's principal value of largest size. A coupling is the size of eQVzz/h, for the isotope's tabulated quadrupole moment Q (Stone, IAEA, INDC(NDS)-0833, 2021).", "Spin–orbit coupling is left out, which can move the gradients at and beside Lu. In our tests it moved some heavy elements' by next to nothing, and Bi's in Bi₂Se₃ by over half.", "The remaining notes are on the crystal's structure and ground state.", "The gap of a halide in r²SCAN+rVV10 is typically 25 to 35% too narrow, by our tests."], "values": {"sites": {"Cs": {"Vzz_1e21_V_per_m2": 0.0}, "Li": {"Vzz_1e21_V_per_m2": 0.0}, "Lu": {"Vzz_1e21_V_per_m2": 0.0}, "Cl": {"Vzz_1e21_V_per_m2": 5.15, "asymmetry": 0.0, "Vzz_axis": "along ⟨100⟩ (along its bonds to Li and Lu)", "isotope": "35Cl", "quadrupole_coupling_size_MHz": 10.2, "highest_NQR_line_MHz": 5.09}}}, "structure": {"cell": {"a": 10.306}, "sites": [["Cs", "8c", 0.25, 0.25, 0.25], ["Li", "4a", 0, 0, 0], ["Lu", "4b", 0.5, 0.5, 0.5], ["Cl", "24e", 0.2502, 0, 0]], "relaxed_in": "r²SCAN+rVV10", "starting_structure": "a calculated one from the Materials Project"}, "ground_state": {"method": "r²SCAN+rVV10", "program": "dft", "energy_above_hull_meV_per_atom": 0, "magnetic_order": "none"}, "notes_on_the_results": {"notes": ["Among the atoms of Cl, Vzz lies along 3 different directions.", "By Löwdin's projections, Cl's p orbital along the axis of Vzz holds 1.80 electrons, and the two across it 1.84 each on average. These counts move charge from anions to cations, so they compare only between sites with like neighbours, and to about 0.03 electron. In our tests an imbalance of under 0.2 electron followed the gradient poorly."]}, "run_times": {"this_property": ["r²SCAN+rVV10 single point with electric field gradients (10 atoms, 5×5×5 k-mesh): 9 s on 4 vCPUs (AMD EPYC).", "r²SCAN+rVV10 single point (10 atoms, 5×5×5 k-mesh): 10 s on 4 vCPUs (AMD EPYC).", "Together these used 76 vCPU-seconds."]}}